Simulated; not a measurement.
{"formula": "B6O", "space_group": "R-3m", "property": "the elastic constants, and the bulk, shear and Young's moduli", "method": {"name": "small strains, starting from the crystal as relaxed in BLYP", "program": "our DFT code", "run_in": "BLYP", "as_run": ["Our DFT code strained the relaxed crystal, in BLYP."], "in_general": "The cell is strained slightly along each independent direction, its atoms are relaxed, and the elastic constants are read from the stresses, in the ground state's own method and magnetic order. The moduli are Hill's means for a dense polycrystal at 0 K. They say how a perfect crystal gives at first, and nothing of when it yields or breaks. Our DFT code, VASP or ABINIT gives the forces and stresses, and our own scripts fit the constants to them. Outside our DFT code they also relax the atoms, and they correct VASP's stress for its cutoff."}, "notes": ["Our DFT code strained the relaxed crystal, in BLYP."], "structure": {"cell": {"a": 5.415, "c": 12.386}, "sites": [["B", "18h", 0.1102, 0.8898, 0.3872], ["B", "18h", 0.1589, 0.8411, 0.1406], ["O", "6c", 0, 0, 0.1232]], "relaxed_in": "BLYP", "starting_structure": "a measured one from the Crystallography Open Database"}, "values": {"bulk_modulus_in_GPa": 219, "shear_modulus_in_GPa": 210, "Young's_modulus_in_GPa": 477}, "notes_on_the_results": {"notes": ["Elastic constants in GPa (atoms relaxed under strains of about 1%, x along a and y in the plane of a and b): C₁₁ = 578, C₁₂ = 110, C₁₃ = 43.8, C₃₃ = 447, C₄₄ = 181, C₁₄ = 20.5.", "A polycrystal, by Hill's mean: bulk modulus 219 GPa, shear modulus 210 GPa, Young's modulus 477 GPa, Poisson's ratio 0.14."]}, "run_times": {"this_calculation": ["Our DFT code, BLYP relaxation in a fixed cell for the elastic constants, 4 runs (14 atoms, 243 k-points, 4 steps): 4 to 6 s each on 16 vCPUs, summing to 18 s."]}}